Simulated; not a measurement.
{"material": "Re3P4", "space_group": "C2/m (12)", "method": "Plane-wave PAW DFT in our DFT code, on a perfect, fully ordered crystal, which may really be disordered, or stable only at another pressure or temperature. The main method, r²SCAN, relaxed it at 0 K within its space group, and searched its primitive cell for a lower electronic or magnetic state. Its Fermi surface is in r²SCAN, PBEsol, LAK (the meta-GGA of Lebeda, Aschebrock and Kümmel), HSE06 and r²SCAN with spin–orbit coupling, all from that structure and any moments, with no further search. Spin–orbit coupling is left out unless it's named. The interpolated bands were cut into sheets at a row of energies, for a thermal mean at 295 K, and Chambers's formula was summed over the electrons' semiclassical orbits on them, without magnetic breakdown. Except in any section on phonons, the scattering isn't calculated. Every state is assumed to have either the same mean free path λ or the same relaxation time, whose size then cancels from the weak-field Hall coefficient.", "definitions": "The Hall tensor R is that of E = (R B) × J, and is negative for electrons. Its mean is a third of its trace. The Hall density is 1/|eR|, from that mean, and counts the carriers only for a single round pocket. ρλ is the resistivity times an equal path, and its mean is that of the mean conductivity. The Hall mobility is the size of the mean R over the mean resistivity, so in an anisotropic metal it mixes directions. It's left out where the anisotropy is extreme, or puts it above the mobility for every choice of axes. The ballistic conductance is per area of the named plane. x lies along a, y in the plane of a and b, and z at right angles to both.", "tests": "Our tests, as shares of a Hall tensor's largest component (or of 0.5e-10 m³/C, if that is more), for assumed scattering: in the main method, finer meshes and sheets moved about 4,000 metals' tensors at 0 K by a median 0.3%, about one in 100 by over 10%, and the worst by 56%. Our own sum over the triangles stands in for the orbits where the usual sheets failed, where ρλ differs over tenfold between directions, or where the tensors at 0 and 295 K lie very far apart. In PBEsol, VASP with BoltzTraP2 repeated 131 cells of up to 8 atoms within a median 2.5% for equal paths and 5% for equal times, though a tenth were over about 20% off, and the worst 73%. The finer settings moved the mean transverse magnetoresistance at 100 T nm by a median 0.3% of itself and up to 20%, where it's over 0.001%. HSE06's k-mesh is twice as coarse as the others', and neither it nor the phonons' meshes were tested.", "lab_check": "Our Hall coefficients missed their lab check, which was fixed beforehand for equal paths. In 15 nonmagnetic compounds at room temperature, two of them silicides and none an aluminide, the main method's differed from the measured ones by a median 59%, with one sign wrong, and 5 of 14 elements' signs were wrong too. For equal times the compounds' differed by 57%, with no sign wrong. With the phonons' own scattering they differed by 39%, with no sign wrong, in the 14 that gave a value. Most of the measurements are of films or were read off figures, and three doubtful ones were left out. Other studies of three of our worst misses, which we looked for only afterwards, differ from those used by up to tenfold and lie nearer to ours, so these figures may overstate our errors up to twofold.", "doubts": ["Some of these results are doubtful; see the notes after them."], "with_the_phonons'_scattering": "Its phonons weren't calculated, so its stability is unchecked too.", "Hall_coefficient_at_295_K_for_assumed_scattering_1e-10_m3_C": {"r²SCAN": {"equal_mean_free_paths": {"xx": -0.649, "xz": -1.04, "yy": -0.479, "zx": -2.12, "zz": -1.49, "mean": -0.874}, "equal_relaxation_times": {"xx": 0.932, "xz": -1.69, "yy": -0.17, "zx": -4.12, "zz": -0.254, "mean": 0.17}}, "PBEsol": {"equal_mean_free_paths": {"xx": -0.69, "xz": -0.601, "yy": -1.15, "zx": -1.6, "zz": -2.29, "mean": -1.38}, "equal_relaxation_times": {"xx": 0.678, "xz": -1.22, "yy": -0.784, "zx": -3.3, "zz": -0.86, "mean": -0.322}}, "LAK": {"equal_mean_free_paths": {"xx": -0.802, "xz": -1.03, "yy": 0.002, "zx": -1.86, "zz": -0.986, "mean": -0.595}, "equal_relaxation_times": {"xx": 0.688, "xz": -1.73, "yy": 0.055, "zx": -3.88, "zz": 0.035, "mean": 0.259}}, "HSE06": {"equal_mean_free_paths": {"xx": 1.61, "xz": -2.48, "yy": 0.416, "zx": -4.85, "zz": 0.492, "mean": 0.84}, "equal_relaxation_times": {"xx": 2.31, "xz": -2.51, "yy": 0.132, "zx": -6.13, "zz": 0.435, "mean": 0.961}}, "r²SCAN with spin–orbit coupling": {"equal_mean_free_paths": {"xx": 1.31, "xz": -1.83, "yy": 0.445, "zx": -4.33, "zz": -1.62, "mean": 0.045}, "equal_relaxation_times": {"xx": 2.61, "xz": -2.25, "yy": 0.654, "zx": -6.28, "zz": 0.077, "mean": 1.11}}}, "its_mean_for_equal_paths": {"sign": "The methods disagree on its sign.", "range_across_methods_1e-10_m3_C": 2.22, "as_percent_of_their_mean_size": 300.0, "equal_times_give_the_opposite_sign_in": ["r²SCAN", "LAK"]}, "from_that_mean": {"PBEsol": {"sign": "as of electrons", "Hall_density_1e22_per_cm3": 4.54, "Hall_density_per_atom": 0.661, "Hall_mobility_for_each_nm_of_path_cm2_V_s": 0.738}, "HSE06": {"sign": "as of holes", "Hall_density_1e22_per_cm3": 7.43, "Hall_density_per_atom": 1.08, "Hall_mobility_for_each_nm_of_path_cm2_V_s": 0.418}}, "by_band_in_r²SCAN_for_equal_paths": {"about": "The bands near the Fermi level, upwards in energy, but for those with next to no part. Two that a screw axis sticks together on a face of the zone count as one.", "bands": [{"percent_of_the_conductivity": 0.3, "part_of_the_mean_Hall_coefficient_1e-10_m3_C": 0.174}, {"percent_of_the_conductivity": 87.7, "part_of_the_mean_Hall_coefficient_1e-10_m3_C": 1.76}, {"percent_of_the_conductivity": 12.1, "part_of_the_mean_Hall_coefficient_1e-10_m3_C": -2.81}]}, "magnetoresistance": {"about": "The rise of the resistivity in a field, in % and to no finer than 0.001, for equal paths. It depends only on the field times the path. A mean is over fields and currents along x, y and z. These values have no lab check.", "transverse_mean": {"r²SCAN": {"100 T nm": 1.2, "1000 T nm": 31.0}, "PBEsol": {"100 T nm": 1.4, "1000 T nm": 34.0}, "LAK": {"100 T nm": 1.1, "1000 T nm": 31.0}, "HSE06": {"100 T nm": 0.66, "1000 T nm": 24.0}, "r²SCAN with spin–orbit coupling": {"100 T nm": 0.87, "1000 T nm": 29.0}}, "longitudinal_mean": {"r²SCAN": {"100 T nm": 0.81, "1000 T nm": 22.0}, "PBEsol": {"100 T nm": 0.96, "1000 T nm": 24.0}, "LAK": {"100 T nm": 0.78, "1000 T nm": 22.0}, "HSE06": {"100 T nm": 0.46, "1000 T nm": 18.0}, "r²SCAN with spin–orbit coupling": {"100 T nm": 0.58, "1000 T nm": 20.0}}, "in_r²SCAN_at_100_T_nm": {"field along x": {"current along x": 0.97, "current along y": 1.5, "current along z": 1.2}, "field along y": {"current along x": 1.3, "current along y": 0.89, "current along z": 1.1}, "field along z": {"current along x": 0.96, "current along y": 0.99, "current along z": 0.56}}}, "Fermi_surface": {"r²SCAN": {"rho_lambda_1e-16_ohm_m2": {"xx": 23.2, "xz": 4.63, "yy": 32.9, "zx": 4.63, "zz": 13.2, "mean": 19.0}, "mean_speed_1e5_m_s": 4.61, "ballistic_conductance_1e15_S_m2": {"(001)": 0.523, "(100)": 0.317, "(010)": 0.279, "(110)": 0.286, "(101)": 0.467, "(011)": 0.359, "(111)": 0.361}}, "PBEsol": {"rho_lambda_1e-16_ohm_m2": {"xx": 22.6, "xz": 4.49, "yy": 32.9, "zx": 4.49, "zz": 12.9, "mean": 18.6}, "mean_speed_1e5_m_s": 4.43, "ballistic_conductance_1e15_S_m2": {"(001)": 0.533, "(100)": 0.328, "(010)": 0.284, "(110)": 0.29, "(101)": 0.477, "(011)": 0.363, "(111)": 0.364}}, "LAK": {"rho_lambda_1e-16_ohm_m2": {"xx": 23.8, "xz": 4.97, "yy": 33.1, "zx": 4.97, "zz": 13.6, "mean": 19.3}, "mean_speed_1e5_m_s": 4.66, "ballistic_conductance_1e15_S_m2": {"(001)": 0.513, "(100)": 0.308, "(010)": 0.273, "(110)": 0.28, "(101)": 0.455, "(011)": 0.354, "(111)": 0.356}}, "HSE06": {"rho_lambda_1e-16_ohm_m2": {"xx": 25.4, "xz": 4.88, "yy": 32.0, "zx": 4.88, "zz": 14.1, "mean": 20.1}, "mean_speed_1e5_m_s": 5.4, "ballistic_conductance_1e15_S_m2": {"(001)": 0.489, "(100)": 0.293, "(010)": 0.273, "(110)": 0.277, "(101)": 0.435, "(011)": 0.349, "(111)": 0.35}}, "r²SCAN with spin–orbit coupling": {"rho_lambda_1e-16_ohm_m2": {"xx": 25.5, "xz": 6.08, "yy": 35.0, "zx": 6.08, "zz": 14.9, "mean": 20.5}, "mean_speed_1e5_m_s": 4.26, "ballistic_conductance_1e15_S_m2": {"(001)": 0.479, "(100)": 0.283, "(010)": 0.26, "(110)": 0.265, "(101)": 0.421, "(011)": 0.333, "(111)": 0.332}}}, "at_0_K": {"Hall_coefficient_1e-10_m3_C": {"r²SCAN": {"equal_mean_free_paths": {"xx": -0.853, "xz": -0.946, "yy": -0.488, "zx": -1.93, "zz": -1.59, "mean": -0.978}, "equal_relaxation_times": {"xx": 0.745, "xz": -1.65, "yy": -0.05, "zx": -3.95, "zz": -0.311, "mean": 0.128}}}, "largest_change_of_a_component_with_finer_meshes_and_sheets_in_r²SCAN": {"equal_mean_free_paths": {"1e-10_m3_C": 0.006, "percent_of_the_largest_component": 0.3}, "equal_relaxation_times": {"1e-10_m3_C": 0.007, "percent_of_the_largest_component": 0.2}}}, "copper_calculated_likewise": {"Hall_coefficient_at_295_K_1e-10_m3_C": {"with_the_phonons'_scattering": {"r²SCAN": -0.399, "PBEsol": -0.389, "RPBE": -0.477}, "equal_mean_free_paths": {"r²SCAN": -0.357, "PBEsol": -0.358, "LAK": -0.35, "HSE06": -0.375}, "equal_relaxation_times": {"r²SCAN": -0.452, "PBEsol": -0.453, "LAK": -0.444, "HSE06": -0.472}}, "transverse_magnetoresistance_at_100_T_nm_percent": {"r²SCAN": 0.027, "PBEsol": 0.027, "LAK": 0.027, "HSE06": 0.028}}, "structure_in_r²SCAN": {"conventional_cell": {"lengths_A": [12.1849, 3.0327, 6.0391], "angles_deg": [90.0, 113.86, 90.0]}, "primitive_vectors_A": [[6.0924, -1.5163, 0.0], [6.0924, 1.5163, 0.0], [-2.4427, 0.0, 5.5231]], "fractional_sites": [["Re", 0.0, 0.0, 0.0], ["Re", 0.2636, 0.2636, 0.3189], ["Re", 0.7364, 0.7364, 0.6811], ["P", 0.0862, 0.0862, 0.4362], ["P", 0.9138, 0.9138, 0.5638], ["P", 0.3512, 0.3512, 0.0236], ["P", 0.6488, 0.6488, 0.9764]]}, "notes_on_the_results": {"doubts": ["The mean Hall coefficient's sign depends on the scattering: r²SCAN's for equal paths is the opposite of that for equal times, and so may be wrong.", "In r²SCAN its bands' parts of the mean Hall coefficient for equal paths nearly cancel, so unequal scattering could change even its sign.", "In r²SCAN its ρλ differs 2.9-fold between directions, so a polycrystal's Hall coefficient can lie far from this mean."]}, "run_times": ["r²SCAN relaxation of the crystal, with a search for lower electronic states, in our DFT code (7 atoms): 379 s on 32 vCPUs (Intel Xeon).", "r²SCAN Fermi sheets at 295 K, with their orbits in a magnetic field, in our DFT code (7 atoms): 238 s on 16 vCPUs (AMD EPYC).", "r²SCAN Fermi sheets at 0 K, with their orbits in a magnetic field, in our DFT code, 2 runs (7 atoms): 28 to 217 s each on 16 vCPUs (AMD EPYC, Intel Xeon).", "PBEsol Fermi sheets at 295 K, with their orbits in a magnetic field, in our DFT code (7 atoms): 413 s on 16 vCPUs (Intel Xeon).", "LAK Fermi sheets at 295 K, with their orbits in a magnetic field, in our DFT code (7 atoms): 238 s on 16 vCPUs (Intel Xeon).", "HSE06 Fermi sheets at 295 K, with their orbits in a magnetic field, in our DFT code (7 atoms): 140 s on 16 vCPUs (AMD EPYC).", "r²SCAN with spin–orbit coupling Fermi sheets at 295 K, with their orbits in a magnetic field, in our DFT code (7 atoms): 446 s on 16 vCPUs (Intel Xeon)."]}